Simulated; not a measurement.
{"formula": "C12H13ClN2OS", "space_group": "P-1", "property": "orbital make-up of the electronic states", "method": {"name": "r²SCAN+rVV10, with Löwdin's projections of the states", "program": "our DFT code", "known_error": "In our tests on 61 crystals, our DFT code and VASP agreed within 0.05 eV on a centre and 1 point on a share nine times in ten, but another choice of orbitals often changes a share by 10 to 60% of itself, and typically moves a centre by 0.1 eV, or by 0.3 for an early metal's d and 0.7 for a metal's p."}, "notes": ["Our DFT code projects the states on free atoms' orbitals, made orthogonal by Löwdin's method, and our own script averages over energy, so counts and shares are approximate.", "A shell's centre is the mean energy of the middle 80% of its filled states, over all its element's atoms, and its marks are the means around their 10% and 90% points. Its count includes its share of the bonds, so a formally empty shell has one too.", "Energies are from the valence-band top, and states are counted down to −12 eV. A shell may have gaps between its marks, so its centre is a mean and needn't be a level. Weight in a distant band can pull a mark far out, and the centre too.", "The shares of the highest filled and the lowest empty state are means over any states that are degenerate with them. Those within 0.3 eV can differ, since a flatter band nearby can outweigh that state.", "The rest of the states lies in shells that aren't named, such as most elements' outer s, or in no orbital, as between the atoms.", "The remaining notes are on the crystal's structure and ground state.", "In a crystal of molecules, the gap in r²SCAN+rVV10 was typically 35 to 45% narrower than by G₀W₀ in our tests."], "caution": "Some of these results are doubtful; see the notes after them.", "structure": {"cell": {"a": 7.151, "b": 9.858, "c": 9.876, "alpha": 66.52, "beta": 68.83, "gamma": 87.48}, "sites": [["C", "2i", 0.0409, 0.4475, 0.2229], ["C", "2i", 0.0467, 0.6444, 0.8192], ["C", "2i", 0.073, 0.5212, 0.6478], ["C", "2i", 0.0832, 0.9214, 0.3434], ["C", "2i", 0.1176, 0.8993, 0.1917], ["C", "2i", 0.2263, 0.0498, 0.0599], ["C", "2i", 0.2492, 0.7028, 0.7354], ["C", "2i", 0.2723, 0.5846, 0.5576], ["C", "2i", 0.2828, 0.0064, 0.3013], ["C", "2i", 0.3388, 0.7868, 0.7988], ["C", "2i", 0.3596, 0.6733, 0.6035], ["C", "2i", 0.4285, 0.2434, 0.061], ["H", "2i", 0.0221, 0.1282, 0.8173], ["H", "2i", 0.0397, 0.334, 0.0773], ["H", "2i", 0.0065, 0.4467, 0.617], ["H", "2i", 0.0393, 0.0095, 0.6379], ["H", "2i", 0.0485, 0.8178, 0.45], ["H", "2i", 0.1196, 0.1271, 0.0277], ["H", "2i", 0.1968, 0.4964, 0.1546], ["H", "2i", 0.2147, 0.8113, 0.1853], ["H", "2i", 0.2762, 0.0709, 0.3702], ["H", "2i", 0.3325, 0.0438, 0.9514], ["H", "2i", 0.3603, 0.5652, 0.4532], ["H", "2i", 0.4008, 0.9329, 0.3107], ["H", "2i", 0.5197, 0.3969, 0.1248], ["O", "2i", 0.282, 0.9027, 0.8071], ["N", "2i", 0.3323, 0.1074, 0.1329], ["N", "2i", 0.4803, 0.7136, 0.8563], ["S", "2i", 0.4375, 0.3666, 0.8812], ["Cl", "2i", 0.3898, 0.2506, 0.5079]], "relaxed_in": "r²SCAN+rVV10", "starting_structure": "a measured one from the Crystallography Open Database"}, "values": {"filled_shells": {"C 2p": {"electrons_per_atom": 2.8, "centre_eV": -5.11, "lower_mark_eV": -9.6, "upper_mark_eV": -1.8}, "H 1s": {"electrons_per_atom": 0.7, "centre_eV": -5.63, "lower_mark_eV": -9.9, "upper_mark_eV": -2.7}, "O 2p": {"electrons_per_atom": 4.6, "centre_eV": -3.43, "lower_mark_eV": -6.8, "upper_mark_eV": -1.0}, "N 2p": {"electrons_per_atom": 3.5, "centre_eV": -5.81, "lower_mark_eV": -10.5, "upper_mark_eV": -0.9}, "S 3p": {"electrons_per_atom": 4.4, "centre_eV": -1.1, "lower_mark_eV": -4.8, "upper_mark_eV": 0.0}, "Cl 3p": {"electrons_per_atom": 5.1, "centre_eV": -3.35, "lower_mark_eV": -6.6, "upper_mark_eV": -1.4}}, "shares_within_0.3_eV_of_the_valence_band_top_percent": {"S 3p": 75, "N 2p": 12, "C 2p": 5, "H 1s": 3, "O 2p": 3, "Cl 3p": 1, "the rest": 2}, "shares_within_0.3_eV_of_the_conduction_band_bottom_percent": {"C 2p": 62, "N 2p": 11, "O 2p": 10, "S 3p": 8, "H 1s": 3, "Cl 3p": 1, "the rest": 6}, "shares_of_the_highest_filled_state_percent": {"S 3p": 86, "N 2p": 6, "C 2p": 4, "O 2p": 1, "H 1s": 1, "the rest": 2}, "shares_of_the_lowest_empty_state_percent": {"C 2p": 66, "N 2p": 10, "O 2p": 9, "S 3p": 7, "H 1s": 2, "Cl 3p": 1, "the rest": 6}}, "ground_state": {"method": "r²SCAN+rVV10", "program": "our DFT code", "energy_above_hull_meV_per_atom": 217, "magnetic_order": "none"}, "notes_on_the_results": {"notes": ["What a shell has below the lowest energy that is counted, as in the 2s bands of N, O and F, is left out, so its count can be short. That limit may run through a band here, so the marks and centres of N 2p may depend on it.", "The remaining notes are on the crystal's structure and ground state.", "Its volume ends 6% smaller than in the measured structure from which it began. The calculation leaves out thermal and zero-point expansion."]}, "run_times": {"this_property": ["Our DFT code, r²SCAN+rVV10 single point with density of states (60 atoms, 36 k-points, 441-point k-mesh for the density of states): 2.3 min on 16 vCPUs (AMD EPYC)."]}}